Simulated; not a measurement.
{"formula": "BiCu3S3", "space_group": "P2_12_12_1", "property": "elastic stiffness", "method": {"name": "r²SCAN, from the stresses under strains of about 1% with the atoms relaxed, at 0 K", "program": "dft", "known_error": "In our tests of r²SCAN on semiconductors and insulators without moments, the bulk modulus was typically 6% from the measured one (167 crystals), and the shear modulus 4%, mostly too high (57)."}, "notes": ["The constants are the independent ones, in Voigt's notation, with x along a and y in the plane of a and b.", "The first three moduli are a polycrystal's, as Hill's means of Reuss's and Voigt's bounds, and they give the sound speeds and the Debye temperature. The hydrostatic bulk modulus is a single crystal's, in the limit of zero pressure. The minimum conductivity is Cahill's estimate of what vibrations alone would carry in the same solid fully disordered, at high temperature, and isn't the crystal's.", "An elastically stable crystal can still have unstable vibrations.", "The values leave out spin–orbit coupling.", "The remaining notes are on the crystal's structure and ground state.", "r²SCAN puts Cu's and Ag's filled d levels too high, so such a compound's gap is typically 0.6 to 1.1 eV too narrow, and can close.", "With spin–orbit coupling a gap in r²SCAN is usually too narrow, so it needn't be nearer the real one than the gap without."], "caution": "Some of these results are doubtful; see the notes after them.", "structure": {"cell": {"a": 6.659, "b": 7.73, "c": 10.46}, "sites": [["Bi", "4a", 0.1232, 0.1961, 0.263], ["Cu", "4a", 0.0256, 0.5599, 0.5417], ["Cu", "4a", 0.0645, 0.1734, 0.5962], ["Cu", "4a", 0.1282, 0.3637, 0.9145], ["S", "4a", 0.0932, 0.8088, 0.4271], ["S", "4a", 0.1019, 0.8271, 0.0585], ["S", "4a", 0.118, 0.5514, 0.7491]], "relaxed_in": "r²SCAN", "starting_structure": "a measured one from the Crystallography Open Database"}, "values": {"bulk_modulus_GPa": 42.6, "shear_modulus_GPa": 14.3, "young_modulus_GPa": 38.6, "poisson_ratio": 0.35, "elastically_stable": true, "elastic_constants_GPa": {"C11": 58.1, "C12": 34.7, "C13": 39.5, "C22": 38.7, "C23": 43.5, "C33": 96.0, "C44": 23.6, "C55": 23.9, "C66": 12.0}, "density_g_per_cm3": 6.12, "hydrostatic_bulk_modulus_GPa": 37.6, "bulk_modulus_bounds_GPa": [37.6, 47.6], "shear_modulus_bounds_GPa": [11.7, 16.9], "universal_anisotropy_index": 2.5, "bulk_over_shear_modulus": 2.98, "young_moduli_along_x_y_z_GPa": [27.0, 12.2, 47.1], "linear_compressibilities_along_x_y_z_per_TPa": [3.88, 25.4, -2.67], "longitudinal_sound_speed_km_per_s": 3.17, "transverse_sound_speed_km_per_s": 1.53, "mean_sound_speed_km_per_s": 1.72, "debye_temperature_K": 191, "minimum_lattice_thermal_conductivity_W_per_m_K": 0.48}, "measured": ["The measured hardness is 1.81 GPa, a mean Vickers hardness, by microindentation, on polished sections of the mineral (Young, thesis, 1961).", "A hardness depends on the load, and on the sample's defects and grain size.", "Measured: density 6.19 g/cm³ (wittichenite, calculated from X-ray cell).", "Measured: density 6.19 g/cm³ (wittichenite, synthetic)."], "ground_state": {"method": "r²SCAN", "program": "dft", "energy_above_hull_meV_per_atom": 12, "magnetic_order": "none"}, "notes_on_the_results": {"notes": ["The crystal is so anisotropic that its polycrystal's shear modulus, and what follows from that, is only a rough guide.", "The remaining notes are on the crystal's structure and ground state.", "The ground state's band edges weren't searched for again with spin–orbit coupling, so its gap with that may be too wide."]}, "run_times": {"this_property": ["r²SCAN relaxation in a fixed cell for the elastic constants, 4 runs (28 atoms, 96 k-points): from 7 s (5 steps) to 8 s (6 steps) on one H100 GPU, summing to 30 s.", "r²SCAN relaxation in a fixed cell for the elastic constants, 2 runs (28 atoms, 96 k-points): 2.5 min (5 steps) and 5.3 min (6 steps) on 16 vCPUs.", "r²SCAN relaxation in a fixed cell for the elastic constants (28 atoms, 96 k-points, 3 steps): 4.6 min on 4 vCPUs (Intel Xeon 6975P-C).", "r²SCAN single point for the elastic constants (28 atoms, 96 k-points): 1.8 min on 4 vCPUs (Intel Xeon Platinum 8488C).", "Together these used 2.5 vCPU-hours and 30 s of an H100."]}}